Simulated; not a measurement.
{"formula": "MnIrO4", "space_group": "I4_1md", "property": "Mössbauer parameters", "of": {"nucleus": "193Ir"}, "method": {"name": "r²SCAN", "program": "dft", "known_error": "These runs use the DFT code's usual PAW data, as the ground state did."}, "notes": ["The hyperfine field rests on the calculated magnetic order, leaves out its orbital and dipolar parts, which can be as large, and isn't given as a value. It has hardly been tested at this nucleus, and may be several times off.", "Spin–orbit coupling is left out, which can move the gradients at and beside Ir. In our tests it moved some heavy elements' by next to nothing, and Bi's in Bi₂Se₃ by over half.", "The gradients are those of the magnetic state, whose order, uneven filling of the orbitals or slight distortion can give a site a gradient or an asymmetry that the structure's symmetry forbids.", "The gradient at Ir depends on how its open d shell is filled, which spin–orbit coupling, left out here, can change. In our tests on four salts of Fe with nearly degenerate d orbitals, the splittings were mostly 1.6 to 3 times too large.", "The remaining notes are on the crystal's structure and ground state.", "The magnetic orders were compared without spin–orbit coupling, which is strong on Ir, and can change which is lowest.", "r²SCAN+U can choose the wrong magnetic order, or give one to a crystal that really has none."], "caution": "The crystal's structure or ground state is in some doubt; see the notes after the results.", "structure": {"cell": {"a": 6.347, "c": 6.043}, "sites": [["Mn", "4a", 0, 0, 0], ["Ir", "4a", 0, 0, 0.4971], ["O", "8b", 0, 0.1949, 0.7531], ["O", "8b", 0, 0.1943, 0.2397]], "relaxed_in": "r²SCAN+U (U = 1.7 eV on Mn)", "starting_structure": "a calculated one from the Alexandria database"}, "values": {"sites": {"Ir": {"isomer_shift_mm_per_s": -0.74, "quadrupole_splitting_mm_per_s": -2.59, "Vzz_1e21_V_per_m2": -15.9, "asymmetry": 0.6, "Vzz_axis": "along c", "contact_hyperfine_field_T": null}}}, "ground_state": {"method": "r²SCAN+U", "program": "dft", "energy_above_hull_meV_per_atom": 16, "magnetic_order": "ferrimagnetic", "kind_of_order_is_decided_in_this_method": false}, "notes_on_the_results": {"notes": ["The parameters are for atoms at rest. Velocities are for the γ ray of 73 keV. They are calculated without the U, on the structure and in the magnetic order that r²SCAN+U gave. The splitting has the sign of eQVzz, for the ground level's tabulated quadrupole moment Q of +751 mb (Stone, IAEA, INDC(NDS)-0833, 2021).", "At Ir the calculation gives a contact hyperfine field of +52.4 T, counted as positive along the crystal's net spin moment.", "By Löwdin's projections in the DFT code, Ir's d orbitals hold 6.94 electrons, and dxy + dx²−y² − (dxz + dyz)/2 − dz² is −0.09, with z along the axis of Vzz. These counts move charge from anions to cations, so they compare only between sites with like neighbours, and to about 0.03 electron. A positive imbalance makes Vzz more positive, but uneven p orbitals, which aren't counted, often outweigh it.", "The isomer shift is against Ir metal, from the density at the nucleus by a straight line that is fitted to the measured shifts of 7 sites. So few sites make the known error itself unsure, and five of them are complex ions, which we calculated in salts of our own choice.", "The remaining notes are on the crystal's structure and ground state.", "The magnetic order is undecided, since the lowest states are too close to rank with confidence.", "The electrons with a U may settle in several states, and this is the lowest that a search found in this cell.", "The crystal comes out as a metal with its U, which suits insulators: a U favours moments, and an order of charges or orbitals that would open a gap can be missed.", "Spin–orbit coupling takes the ground state's density of states at the Fermi level from 0.31 to 0.40 per eV per atom."]}, "run_times": {"this_property": ["r²SCAN single point with electric field gradients (12 atoms, 1,536 k-points, spin-polarised): 3.6 min on 4 vCPUs (Intel Xeon).", "r²SCAN single point with electric field gradients on a coarser k-mesh as a check (12 atoms, 9×9×9 k-mesh, spin-polarised): 1.9 min on 4 vCPUs (Intel Xeon).", "r²SCAN single point (12 atoms, 72 k-points, spin-polarised): 27 s on 4 vCPUs (AMD EPYC).", "r²SCAN single point, 2 runs (12 atoms, 9×9×9 k-mesh, spin-polarised): 33 to 38 s each on 16 vCPUs (AMD EPYC).", "Together these used 43 vCPU-minutes."]}}